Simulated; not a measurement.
{"formula": "SnSe1.848O0.152", "space_group": "P-3m1", "property": "random alloy", "of": {"alloy": "Sn(Se1-xOx)2", "x": 0.076}, "method": {"name": "r²SCAN+rVV10 on a special quasirandom cell of 99 atoms, at 0 K and without the entropy of mixing; the gap is HSE06's without spin–orbit coupling, self-consistent on one k-point, plus what a dense mesh adds in the end members, and with degenerate band edges averaged", "program": "The DFT code, and icet 4.0 for the arrangement", "known_error": "In our tests on 150 semiconductors to which it gave 1 to 4 eV, HSE06 missed the measured gap by 0.3 eV on average, and was up to about 1 eV too narrow in ionic ones; in 15 alloys, mostly of tetrahedral semiconductors, its bowing was 0.2 eV off on average."}, "notes": ["The distances are means over each shared site's 3 nearest atoms.", "Coordinates of k are in the reciprocal axes of the conventional cell."], "structure": {"cell": {"a": 3.769, "c": 6.283}, "sites": [["Sn", "1a", 0, 0, 0], [{"Se": 0.924, "O": 0.076}, "2d", "1/3", "2/3", 0.2431]], "relaxed_in": "r²SCAN+rVV10", "starting_structure": "one between the relaxed SnSe2 and SnO2, both begun in the structure of SnSe2, which is a measured one from the Crystallography Open Database"}, "values": {"band_gap_eV": 1.4, "band_gap_with_spin_orbit_eV": 1.35, "gap_type": "indirect", "valence_top_at": "near k = (0.14, 0, 0.05)", "conduction_bottom_at": "near k = (0, 0.47, 0.35)", "least_direct_gap_at_the_points_calculated_eV": 2.02, "gaps_to_the_conduction_edge_at_other_points_eV": {"Γ": 1.75}, "bowing_at_this_x_eV": 5.25, "bowing_with_spin_orbit_eV": 4.75, "end_members_gaps_in_this_structure_eV": {"SnSe2": 1.3, "SnO2": 3.62}, "mixing_energy_meV_per_atom": 28.0, "interaction_parameter_eV_per_shared_site": 0.6, "formation_energy_eV_per_atom": -0.512, "density_g_per_cm3": 5.74, "volume_Å3_per_atom": 25.77, "volume_above_vegards_law_percent": 2.6, "mean_nearest_neighbour_distances_Å": {"Sn–Se": 2.71, "Sn–O": 2.16}}, "ground_state": {"method": "r²SCAN+rVV10", "program": "dft", "energy_above_hull_meV_per_atom": 46}, "notes_on_the_results": {"notes": ["The gap with spin–orbit coupling is HSE06's, less the 0.05 eV that the coupling takes from r²SCAN+rVV10's gap in this cell.", "The bowing is of the gap from near k = (0.14, 0, 0.05) to near k = (0, 0.47, 0.35), which is 1.30 eV in SnSe2 and 7.45 in SnO2.", "Among measured and predicted phases the hull is of SnSe2 (P-3m1) and SnO2 (P4_2/mnm), and lies 18 meV per atom below the end members in this structure, from which the mixing energy is taken.", "The structure is the supercell's average, in SnSe2's symmetry, and the atoms lie up to 0.89 Å from its sites. A learned potential took the relaxation's first steps, and DFT finished it.", "The formation energy is relative to grey Sn, trigonal Se and O₂ molecules."]}, "run_times": {"this_property": ["r²SCAN+rVV10 single point, 2 runs (3 atoms): 3 s (196 k-points) and 4 s (144 k-points, spin-polarised) on 4 vCPUs.", "r²SCAN+rVV10 relaxation, 2 runs (3 atoms): 6 s (144 k-points, 6 steps) and 9 s (576 k-points, 4 steps) on 4 vCPUs.", "r²SCAN+rVV10 single point with band energies, 3 runs (3 atoms, 320 k-points): from 4 s (bands at 36 k-points) to 5 s (bands at 62 k-points) on 4 vCPUs, summing to 14 s.", "r²SCAN+rVV10+SOC single point with band energies (3 atoms, 196 k-points, bands at 13 k-points): 6 s on 4 vCPUs (Intel Xeon 6975P-C).", "The learned potential PET-MAD, first guess at the structure, which DFT may not use (3 atoms): 13 s on 4 vCPUs (AMD EPYC).", "r²SCAN+rVV10 single point, 4 runs (3 atoms): from 4 s (240 k-points, spin-polarised) to 8 s (264 k-points) on 4 vCPUs, summing to 21 s.", "r²SCAN+rVV10 relaxation, 5 runs (3 atoms): from 5 s (144 k-points, 3 steps) to 10 s (240 k-points, 8 steps) on 4 vCPUs (Intel Xeon), summing to 36 s.", "r²SCAN+rVV10 relaxation (99 atoms, 2×2×2 k-mesh, 6 steps): 7.2 min on 16 vCPUs (Intel Xeon).", "r²SCAN+rVV10 single point with band energies, 4 runs (3 atoms): from 4 s (240 k-points, bands at 24 k-points) to 7 s (240 k-points, bands at 193 k-points) on 4 vCPUs (Intel Xeon), summing to 20 s.", "r²SCAN+rVV10 single point with band energies (99 atoms, 1 k-point, bands at 11 k-points): 5.2 min on 16 vCPUs (Intel Xeon).", "The learned potential PET-MAD, relaxations of the shaken end members, with the choice of their supercell (99 atoms): 70 s on 4 vCPUs (AMD EPYC).", "HSE06 single point with band energies, 4 runs (3 atoms, bands at 6 k-points): from 8 s (33 k-points) to 24 s (240 k-points) on 16 vCPUs (Intel Xeon), summing to 62 s.", "icet and the learned potential PET-MAD, search for a special quasirandom structure, and its relaxation to start DFT from (99 atoms): 78 s on 4 vCPUs (AMD EPYC).", "r²SCAN+rVV10+SOC single point with band energies, 2 runs (3 atoms, 33 k-points, bands at 6 k-points): 5 to 8 s each on 4 vCPUs (Intel Xeon).", "r²SCAN+rVV10+SOC single point with band energies (99 atoms, 1 k-point, bands at 2 k-points): 3.5 min on 16 vCPUs (Intel Xeon).", "HSE06 single point with unfolded bands (99 atoms, 1 k-point, bands at 5 k-points): 2.5 h on 32 vCPUs (Intel Xeon).", "Together these used 84 vCPU-hours.", "Of these, the runs added for a random alloy's supercell (methods run: r²SCAN+rVV10, a learned potential, HSE06, r²SCAN+rVV10+SOC) used 84 vCPU-hours.", "A calculation may also rest on runs that weren't added for it.", "Its runs, timed or not, include those on its pure end members."]}}